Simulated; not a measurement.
{"formula": "C12H16ClN", "space_group": "P2_1", "property": "band gap", "method": {"name": "HSE06, without phonons or spin–orbit coupling, but for the values that name the coupling", "program": "dft", "known_error": "In our tests on crystals of molecules or rare-gas atoms, HSE06's gap was 2 to 4.6 eV narrower than our G₀W₀'s and 3.8 narrower than one measured band gap, though 0.3 above one edge of absorption."}, "notes": ["Coordinates of k are in the reciprocal axes of the conventional cell."], "values": {"band_gap_eV": 5.49, "gap_type": "indirect", "valence_top_at": "Γ", "conduction_bottom_at": "zone-boundary point k = (0.5, 0.5, 0)", "least_direct_gap_eV": 5.57, "least_direct_gap_at": "Γ", "band_gap_with_spin_orbit_eV": 5.49}, "structure": {"cell": {"a": 7.37, "b": 7.159, "c": 11.769, "beta": 107.67}, "sites": [["C", "2a", 0.0208, 0, 0.3186], ["C", "2a", 0.0631, 0.5883, 0.8044], ["C", "2a", 0.1265, 0.7888, 0.8004], ["C", "2a", 0.1101, 0.5396, 0.5083], ["C", "2a", 0.1294, 0.4661, 0.621], ["C", "2a", 0.2467, 0.505, 0.4512], ["C", "2a", 0.2605, 0.1722, 0.1718], ["C", "2a", 0.2891, 0.3566, 0.6757], ["C", "2a", 0.366, 0.1594, 0.0864], ["C", "2a", 0.4054, 0.3962, 0.5064], ["C", "2a", 0.4257, 0.3218, 0.6189], ["C", "2a", 0.4517, 0.1499, 0.0144], ["H", "2a", 0.0106, 0.8775, 0.7488], ["H", "2a", -0.014, 0.6236, 0.4646], ["H", "2a", 0.005, 0.1138, 0.0379], ["H", "2a", 0.0874, 0.8669, 0.3079], ["H", "2a", 0.1072, 0.929, 0.12], ["H", "2a", 0.1319, 0.0901, 0.375], ["H", "2a", 0.184, 0.8471, 0.8898], ["H", "2a", 0.1842, 0.5046, 0.8563], ["H", "2a", 0.2391, 0.7921, 0.758], ["H", "2a", 0.2312, 0.3185, 0.1863], ["H", "2a", 0.2282, 0.5622, 0.363], ["H", "2a", 0.3068, 0.2962, 0.763], ["H", "2a", 0.3403, 0.1083, 0.2566], ["H", "2a", 0.4645, 0.6422, 0.0458], ["H", "2a", 0.5126, 0.3691, 0.4624], ["H", "2a", 0.4519, 0.7371, 0.3361], ["N", "2a", 0.0755, 0.0709, 0.1252], ["Cl", "2a", 0.1874, 0.6562, 0.1285]], "relaxed_in": "r²SCAN+rVV10", "starting_structure": "a measured one from the Crystallography Open Database"}, "ground_state": {"method": "r²SCAN+rVV10", "program": "dft", "energy_above_hull_meV_per_atom": 197, "band_gap_eV": 4.7, "magnetic_order": "none"}, "notes_on_the_results": {"notes": ["Spin–orbit coupling doesn't change the gap in r²SCAN on this structure, and so is taken not to change HSE06's.", "The remaining notes are on the crystal's structure and ground state.", "Its volume ends 6% smaller than in the measured structure from which it began. The calculation leaves out thermal and zero-point expansion."]}, "run_times": {"this_property": ["HSE06 single point with band energies (60 atoms, 12 k-points, bands at 6 k-points): 33 s on 16 vCPUs (Intel Xeon).", "r²SCAN single point, 2 runs (60 atoms): 13 s (18 k-points) and 19 s (72 k-points) on 16 vCPUs (Intel Xeon).", "r²SCAN single point with band energies, 2 runs (60 atoms, 18 k-points): 21 s (bands at 27 k-points) and 42 s (bands at 69 k-points) on 16 vCPUs (Intel Xeon).", "r²SCAN+SOC single point with band energies (60 atoms, 18 k-points, with a search for the band edges over many further k-points): 1.9 min on 16 vCPUs (Intel Xeon).", "Together these used 64 vCPU-minutes.", "Of these, the runs added for a study of the band edges with spin–orbit coupling (methods run: r²SCAN, r²SCAN+SOC) used 55 vCPU-minutes.", "A calculation may also rest on runs that weren't added for it."]}}